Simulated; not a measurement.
{"formula": "ScCoGe", "space_group": "P4/nmm", "property": "optical response and colour of a metal", "method": {"name": "r²SCAN", "program": "dft", "known_error": "In our tests on 21 metals, its reflectance near 633 nm missed the measured one by 4 percentage points in the median, but by 19 to 28 in copper, TiN and AuAl₂, and in an earlier test by 38 in VN."}, "notes": ["The spectrum is that of independent particles, without local fields or spin–orbit coupling. The free electrons' damping isn't calculated, but taken as 0.1 eV. The transitions between bands are smeared by 0.1 eV, and their lifetimes, which would smooth peaks and dips, are left out.", "A reflectance is a flat surface's at normal incidence, and the colour is that of its mirror reflection in daylight. They and ε are means over polarisations. The film is free-standing and has that mean ε, and the sunlight is AM1.5G. The sphere is far smaller than the wavelength, and a value for a range is a mean over photon energy. The dip is the lowest clear local minimum from 390 to 750 nm, and its place is only rough.", "These are the figures of the magnetic order that is given, and can change much with that order. The plasma energy and colour can be far off if the moments are false.", "The lowest plasmon is taken as the first energy at which ε₁ rises through zero with an ε₂ under 2, or under 5 if that zero is sharp. The strongest peak of energy loss can lie far higher. Over 8 eV ε₁ often grazes zero, so the plasmon can be many eV wide, and another zero could have counted. Its energy hasn't been tested against measurement.", "The remaining notes are on the crystal's structure and ground state.", "r²SCAN puts the magnetic metals Cr, Fe and Co too low in energy beside many of their compounds, so one that has been made can seem unstable, most of all where that element is among its competing phases.", "r²SCAN can give a metal moments that are too large, or that the real one lacks, and can choose the wrong order."], "caution": "The crystal's structure or ground state is in some doubt; see the notes after the results.", "values": {"unscreened_plasma_energy_of_free_electrons_eV": 2.73, "least_unscreened_plasma_energy_over_polarisations_eV": 2.6, "polarisation_of_plasmon_and_onset": "along c", "lowest_plasmon_eV": 16.69, "interband_onset_eV": null, "reflectance_percent": {"450 nm": 44, "550 nm": 45, "633 nm": 48, "650 nm": 49}, "permittivity_at_633_nm": {"ε1": 3.2, "ε2": 15}, "dip_in_reflectance": {"wavelength_nm": 400, "reflectance_percent": 42}, "interband_ε2": {"0.5 eV": 27, "0.75 eV": 33, "1 eV": 30, "1.25 eV": 25, "1.5 eV": 22, "2 eV": 15, "3 eV": 12, "5 eV": 8.8}, "colour_CIELAB": {"L*": 73, "a*": 0, "b*": 1, "C*": 1}, "sunlight_absorbed_by_an_opaque_piece_percent": 50, "daylight_through_a_10_nm_film_percent": 29, "width_of_hyperbolic_range_eV": 0.0, "absorption_of_a_small_sphere_in_water_um2_per_um3": {"400 to 700 nm": 15, "700 to 1350 nm": 5.8}, "mean_interband_ε2_from_800_to_2500_nm": 28}, "structure": {"origin_choice": 2, "cell": {"a": 3.889, "c": 6.328}, "sites": [["Sc", "2c", 0.25, 0.25, 0.3074], ["Co", "2a", 0.75, 0.25, 0], ["Ge", "2c", 0.25, 0.25, 0.7721]], "relaxed_in": "r²SCAN", "starting_structure": "a calculated one from the Alexandria database"}, "ground_state": {"method": "r²SCAN", "program": "dft", "energy_above_hull_meV_per_atom": 39, "magnetic_order": "antiferromagnetic"}, "notes_on_the_results": {"notes": ["The free electrons' plasma energy is 2.73 eV (2.6 across c and 3.0 along c). The plasmon is given for light polarised along c, where the crystal conducts best. That polarisation's ε₁ first rises through zero at 0.48 eV, but with an ε₂ of 33 that is too damped to count as a plasmon. The lowest zero that is sharp, or has little loss, is the plasmon at 16.69 eV.", "Up to 8 eV, the mean ε₂ of the transitions between bands has local peaks of 34 at 0.8 eV and 7.4 at 7.0 eV. For light polarised along c, the ε₂ of the transitions between bands is already over 1 at 0.3 eV, the lowest energy that is looked at, so no onset is given. A clear window, in which it stays under 1 just above the plasmon, is looked for only where the plasmon lies under 5 eV.", "At 633 nm, by axis, ε is −0.14 + 14i across c and 9.8 + 17i along c. Depending on the polarisation, it reflects 49% across c and 46% along c, a contrast of 3 points.", "The absorption of a small sphere of it in water has no strong, clear peak between 0.5 and 5 eV, but rises to 52 μm² per μm³ by 5 eV. The sphere's plasmon needs ε₁ near −3.5 and a small ε₂.", "From 1.56 eV to 1.96 eV, ε₁ is negative for one polarisation and positive for another, and that is the widest of several such stretches. But to count as hyperbolic it has to be larger in size than ε₂ in both, and no such range is 0.05 eV wide. Within that stretch it comes nearest at 1.88 eV, where ε is −1.4 + 17i across c and 12 + 15i along c.", "The remaining notes are on the crystal's structure and ground state.", "The crystal lies 39 meV per atom above another structure of this formula, one from the Materials Project in space group Pnma."]}, "run_times": {"this_property": ["r²SCAN single point with independent-particle optics (6 atoms, 968 k-points, 484-point k-mesh for the optics, 93 bands, k·p interpolation between the k-points, spin-polarised): 2.0 min on 4 vCPUs (AMD EPYC)."]}}